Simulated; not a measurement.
{"material": "amorphous Ga₀.₆Lu₀.₄O₁.₅ on 4H-SiC", "family": "amorphous insulators on GaN and silicon carbide", "design": {"channel": "4H-SiC", "host": "Ga", "guest": "Lu", "share": 0.4, "nitrogen": 0}, "what": "one periodic stack of amorphous Ga₀.₆Lu₀.₄O₁.₅ and 4H-SiC(0001), with two interfaces", "formula": "Ga25Lu17C120H24O75Si120", "method": "Quenched from the melt with the learned potential PET-MAD, and partly relaxed in r²SCAN with the channel's inner planes held. The barriers use this stack's line-up, HSE06 edges for the channel, and dielectric-dependent PBE0 edges for the vibrating glass. The channel is two mirrored halves, whose backs are capped with hydrogen and face each other across a gap.", "check_against_measurements": {"summary": "Barriers for holes were compared with 18 photoemission values from three groups, mostly of simple oxides on GaN. A change of insulator within one group's values was 0.63 eV off, against 1.03 eV for predicting no change, but among the metal oxides alone it was hardly better than predicting no change. Barriers for electrons failed the same check (1.6 eV off, no better than no change), and oxynitrides, the interface's own dipole and the other properties are unchecked.", "properties": {"barrier for holes": {"bar": "missed, with an error in a change of 0.63 eV, where 0.5 was allowed and predicting no change gives 1.03", "least_change_taken_as_resolved": "0.65 eV"}}, "failed": {"barrier for electrons": "an error in a change of 1.63 eV, against a bar of 0.50 and 1.60 for predicting no change"}}, "known_limit": "Against 12 measured cases on GaN and SiC, ten of this method's conduction edges were within about 0.8 eV, as often high as low. MgO's was about 3 eV too low, and that of an oxide of Al and Ti 1.5 eV too high. So a change in the barrier for electrons between insulators was no better than predicting none.", "caveats": ["By our own rule, a cell is partly crystallised if its cations' strongest Bragg peak is over half a perfect crystal's. Glassy ones have 0.15 to 0.4 of it, and some lie between.", "The hybrid's gaps of these glasses can miss those of real films by about 2 eV either way. Silica's is 9.9 eV against a measured 8.9 (Afanas'ev and Stesmans, 2000), and MgO's barriers on GaN are 2.3 eV for holes and 0.1 for electrons, against a measured 1.2 and 2.8 (Supardan and colleagues, 2019)."], "quench_ps": 13.8, "partly_crystallised": false, "strongest_bragg_peak_of_the_cations": 0.29, "barriers_ev": {"electrons": -0.386, "holes": 2.345}, "r2scan_gap_at_one_k_point_ev": 1.939, "largest_force_left_ev_angstrom": 0.076, "structure_from_learned_potential": {"lattice_angstrom": [[9.228, 5.328, 0.0], [-9.228, 5.328, 0.0], [0.0, 0.0, 45.646]], "sites_fractional": [["Si", 0.0081, 0.5061, 0.5993], ["Si", 0.1686, 0.838, 0.5993], ["Si", 0.9976, 0.0009, 0.6004], ["Si", 0.1645, 0.3344, 0.6006], ["Si", 0.3367, 0.6719, 0.6002], ["Si", 0.3326, 0.1725, 0.6005], ["Si", 0.5, 0.5018, 0.6008], ["Si", 0.6679, 0.8345, 0.6019], ["Si", 0.5016, 0.0042, 0.6012], ["Si", 0.6675, 0.3325, 0.5995], ["Si", 0.8339, 0.6661, 0.601], ["Si", 0.8355, 0.1692, 0.6009], ["C", 0.1711, 0.6725, 0.5857], ["C", 0.3354, 0.006, 0.5871], ["C", 0.1652, 0.1679, 0.5868], ["C", 0.3332, 0.5014, 0.5872], ["C", 0.5034, 0.8377, 0.5872], ["C", 0.5009, 0.3359, 0.5867], ["C", 0.6674, 0.6676, 0.5875], ["C", 0.8327, 0.0012, 0.587], ["C", 0.6683, 0.1672, 0.5866], ["C", 0.836, 0.5011, 0.5869], ["C", 0.9992, 0.8345, 0.587], ["C", 0.001, 0.3356, 0.5866], ["Si", 0.1675, 0.6677, 0.5448], ["Si", 0.3339, 0.0013, 0.5454], ["Si", 0.1663, 0.1668, 0.5453], ["Si", 0.3332, 0.5001, 0.5455], ["Si", 0.5009, 0.8344, 0.5456], ["Si", 0.4999, 0.3337, 0.5452], ["Si", 0.6666, 0.6668, 0.5456], ["Si", 0.8328, 1.0, 0.5455], ["Si", 0.667, 0.1663, 0.5453], ["Si", 0.8337, 0.5002, 0.5453], ["Si", 0.9994, 0.8334, 0.5453], ["Si", 0.0001, 0.3335, 0.5452], ["C", 0.1667, 0.5, 0.5315], ["C", 0.3333, 0.8333, 0.5315], ["C", 0.1667, 1.0, 0.5315], ["C", 0.3333, 0.3333, 0.5315], ["C", 0.5, 0.6667, 0.5315], ["C", 0.5, 0.1667, 0.5315], ["C", 0.6667, 0.5, 0.5315], ["C", 0.8333, 0.8333, 0.5315], ["C", 0.6667, 1.0, 0.5315], ["C", 0.8333, 0.3333, 0.5315], ["C", 0.0, 0.6667, 0.5315], ["C", 0.0, 0.1667, 0.5315], ["Si", 0.1667, 0.5, 0.49], ["Si", 0.3333, 0.8333, 0.49], ["Si", 0.1667, 1.0, 0.49], ["Si", 0.3333, 0.3333, 0.49], ["Si", 0.5, 0.6667, 0.49], ["Si", 0.5, 0.1667, 0.49], ["Si", 0.6667, 0.5, 0.49], ["Si", 0.8333, 0.8333, 0.49], ["Si", 0.6667, 1.0, 0.49], ["Si", 0.8333, 0.3333, 0.49], ["Si", 0.0, 0.6667, 0.49], ["Si", 0.0, 0.1667, 0.49], ["C", 0.1667, 0.6667, 0.4762], ["C", 0.3333, 0.0, 0.4762], ["C", 0.1667, 0.1667, 0.4762], ["C", 0.3333, 0.5, 0.4762], ["C", 0.5, 0.8333, 0.4762], ["C", 0.5, 0.3333, 0.4762], ["C", 0.6667, 0.6667, 0.4762], ["C", 0.8333, 0.0, 0.4762], ["C", 0.6667, 0.1667, 0.4762], ["C", 0.8333, 0.5, 0.4762], ["C", 0.0, 0.8333, 0.4762], ["C", 0.0, 0.3333, 0.4762], ["Si", 0.1667, 0.6667, 0.4349], ["Si", 0.3333, 0.0, 0.4349], ["Si", 0.1667, 0.1667, 0.4349], ["Si", 0.3333, 0.5, 0.4349], ["Si", 0.5, 0.8333, 0.4349], ["Si", 0.5, 0.3333, 0.4349], ["Si", 0.6667, 0.6667, 0.4349], ["Si", 0.8333, 0.0, 0.4349], ["Si", 0.6667, 0.1667, 0.4349], ["Si", 0.8333, 0.5, 0.4349], ["Si", 0.0, 0.8333, 0.4349], ["Si", 0.0, 0.3333, 0.4349], ["C", 1.0, 0.5, 0.4212], ["C", 0.1667, 0.8333, 0.4212], ["C", 0.0, 0.0, 0.4212], ["C", 0.1667, 0.3333, 0.4212], ["C", 0.3333, 0.6667, 0.4212], ["C", 0.3333, 0.1667, 0.4212], ["C", 0.5, 0.5, 0.4212], ["C", 0.6667, 0.8333, 0.4212], ["C", 0.5, 1.0, 0.4212], ["C", 0.6667, 0.3333, 0.4212], ["C", 0.8333, 0.6667, 0.4212], ["C", 0.8333, 0.1667, 0.4212], ["Si", 1.0, 0.5, 0.3797], ["Si", 0.1667, 0.8333, 0.3797], ["Si", 0.0, 0.0, 0.3797], ["Si", 0.1667, 0.3333, 0.3797], ["Si", 0.3333, 0.6667, 0.3797], ["Si", 0.3333, 0.1667, 0.3797], ["Si", 0.5, 0.5, 0.3797], ["Si", 0.6667, 0.8333, 0.3797], ["Si", 0.5, 1.0, 0.3797], ["Si", 0.6667, 0.3333, 0.3797], ["Si", 0.8333, 0.6667, 0.3797], ["Si", 0.8333, 0.1667, 0.3797], ["C", 0.1667, 0.6667, 0.3659], ["C", 0.3333, 0.0, 0.3659], ["C", 0.1667, 0.1667, 0.3659], ["C", 0.3333, 0.5, 0.3659], ["C", 0.5, 0.8333, 0.3659], ["C", 0.5, 0.3333, 0.3659], ["C", 0.6667, 0.6667, 0.3659], ["C", 0.8333, 0.0, 0.3659], ["C", 0.6667, 0.1667, 0.3659], ["C", 0.8333, 0.5, 0.3659], ["C", 0.0, 0.8333, 0.3659], ["C", 0.0, 0.3333, 0.3659], ["H", 0.1667, 0.6667, 0.3425], ["H", 0.3333, 0.0, 0.3425], ["H", 0.1667, 0.1667, 0.3425], ["H", 0.3333, 0.5, 0.3425], ["H", 0.5, 0.8333, 0.3425], ["H", 0.5, 0.3333, 0.3425], ["H", 0.6667, 0.6667, 0.3425], ["H", 0.8333, 0.0, 0.3425], ["H", 0.6667, 0.1667, 0.3425], ["H", 0.8333, 0.5, 0.3425], ["H", 0.0, 0.8333, 0.3425], ["H", 0.0, 0.3333, 0.3425], ["Si", 0.002, 0.505, 0.9996], ["Si", 0.1674, 0.8326, 0.0011], ["Si", 0.0031, 0.0054, 0.9987], ["Si", 0.1663, 0.3415, 0.9975], ["Si", 0.3332, 0.6705, 0.9991], ["Si", 0.3291, 0.1688, 0.0009], ["Si", 0.5029, 0.5069, 0.0004], ["Si", 0.6698, 0.838, 0.0006], ["Si", 0.4986, 0.9998, 0.0005], ["Si", 0.6662, 0.336, 0.9994], ["Si", 0.8348, 0.671, 0.0005], ["Si", 0.8342, 0.1688, 0.9982], ["C", 0.1675, 0.6674, 0.0146], ["C", 0.3332, 0.0022, 0.0142], ["C", 0.1653, 0.1726, 0.013], ["C", 0.3339, 0.5037, 0.0131], ["C", 0.5011, 0.8355, 0.0135], ["C", 0.4996, 0.3363, 0.0134], ["C", 0.6696, 0.6712, 0.0143], ["C", 0.8362, 0.0046, 0.0132], ["C", 0.667, 0.1683, 0.0128], ["C", 0.8331, 0.5027, 0.0131], ["C", 0.0014, 0.8375, 0.0133], ["C", 0.9985, 0.336, 0.0126], ["Si", 0.1669, 0.6663, 0.0554], ["Si", 0.3334, 0.0003, 0.0554], ["Si", 0.1661, 0.168, 0.0547], ["Si", 0.3329, 0.5003, 0.0547], ["Si", 0.5, 0.8335, 0.0551], ["Si", 0.4999, 0.3338, 0.055], ["Si", 0.6673, 0.6674, 0.0555], ["Si", 0.8342, 0.0012, 0.0548], ["Si", 0.667, 0.167, 0.0547], ["Si", 0.8332, 0.5003, 0.0549], ["Si", 0.0001, 0.8343, 0.055], ["Si", 0.9998, 0.3337, 0.0545], ["C", 0.1667, 0.5, 0.0688], ["C", 0.3333, 0.8333, 0.0688], ["C", 0.1667, 1.0, 0.0688], ["C", 0.3333, 0.3333, 0.0688], ["C", 0.5, 0.6667, 0.0688], ["C", 0.5, 0.1667, 0.0688], ["C", 0.6667, 0.5, 0.0688], ["C", 0.8333, 0.8333, 0.0688], ["C", 0.6667, 1.0, 0.0688], ["C", 0.8333, 0.3333, 0.0688], ["C", 0.0, 0.6667, 0.0688], ["C", 0.0, 0.1667, 0.0688], ["Si", 0.1667, 0.5, 0.1103], ["Si", 0.3333, 0.8333, 0.1103], ["Si", 0.1667, 1.0, 0.1103], ["Si", 0.3333, 0.3333, 0.1103], ["Si", 0.5, 0.6667, 0.1103], ["Si", 0.5, 0.1667, 0.1103], ["Si", 0.6667, 0.5, 0.1103], ["Si", 0.8333, 0.8333, 0.1103], ["Si", 0.6667, 1.0, 0.1103], ["Si", 0.8333, 0.3333, 0.1103], ["Si", 0.0, 0.6667, 0.1103], ["Si", 0.0, 0.1667, 0.1103], ["C", 0.1667, 0.6667, 0.1241], ["C", 0.3333, 0.0, 0.1241], ["C", 0.1667, 0.1667, 0.1241], ["C", 0.3333, 0.5, 0.1241], ["C", 0.5, 0.8333, 0.1241], ["C", 0.5, 0.3333, 0.1241], ["C", 0.6667, 0.6667, 0.1241], ["C", 0.8333, 0.0, 0.1241], ["C", 0.6667, 0.1667, 0.1241], ["C", 0.8333, 0.5, 0.1241], ["C", 0.0, 0.8333, 0.1241], ["C", 0.0, 0.3333, 0.1241], ["Si", 0.1667, 0.6667, 0.1655], ["Si", 0.3333, 0.0, 0.1655], ["Si", 0.1667, 0.1667, 0.1655], ["Si", 0.3333, 0.5, 0.1655], ["Si", 0.5, 0.8333, 0.1655], ["Si", 0.5, 0.3333, 0.1655], ["Si", 0.6667, 0.6667, 0.1655], ["Si", 0.8333, 0.0, 0.1655], ["Si", 0.6667, 0.1667, 0.1655], ["Si", 0.8333, 0.5, 0.1655], ["Si", 0.0, 0.8333, 0.1655], ["Si", 0.0, 0.3333, 0.1655], ["C", 1.0, 0.5, 0.1792], ["C", 0.1667, 0.8333, 0.1792], ["C", 0.0, 0.0, 0.1792], ["C", 0.1667, 0.3333, 0.1792], ["C", 0.3333, 0.6667, 0.1792], ["C", 0.3333, 0.1667, 0.1792], ["C", 0.5, 0.5, 0.1792], ["C", 0.6667, 0.8333, 0.1792], ["C", 0.5, 1.0, 0.1792], ["C", 0.6667, 0.3333, 0.1792], ["C", 0.8333, 0.6667, 0.1792], ["C", 0.8333, 0.1667, 0.1792], ["Si", 1.0, 0.5, 0.2206], ["Si", 0.1667, 0.8333, 0.2206], ["Si", 0.0, 0.0, 0.2206], ["Si", 0.1667, 0.3333, 0.2206], ["Si", 0.3333, 0.6667, 0.2206], ["Si", 0.3333, 0.1667, 0.2206], ["Si", 0.5, 0.5, 0.2206], ["Si", 0.6667, 0.8333, 0.2206], ["Si", 0.5, 1.0, 0.2206], ["Si", 0.6667, 0.3333, 0.2206], ["Si", 0.8333, 0.6667, 0.2206], ["Si", 0.8333, 0.1667, 0.2206], ["C", 0.1667, 0.6667, 0.2345], ["C", 0.3333, 0.0, 0.2345], ["C", 0.1667, 0.1667, 0.2345], ["C", 0.3333, 0.5, 0.2345], ["C", 0.5, 0.8333, 0.2345], ["C", 0.5, 0.3333, 0.2345], ["C", 0.6667, 0.6667, 0.2345], ["C", 0.8333, 0.0, 0.2345], ["C", 0.6667, 0.1667, 0.2345], ["C", 0.8333, 0.5, 0.2345], ["C", 0.0, 0.8333, 0.2345], ["C", 0.0, 0.3333, 0.2345], ["H", 0.1667, 0.6667, 0.2579], ["H", 0.3333, 0.0, 0.2579], ["H", 0.1667, 0.1667, 0.2579], ["H", 0.3333, 0.5, 0.2579], ["H", 0.5, 0.8333, 0.2579], ["H", 0.5, 0.3333, 0.2579], ["H", 0.6667, 0.6667, 0.2579], ["H", 0.8333, 0.0, 0.2579], ["H", 0.6667, 0.1667, 0.2579], ["H", 0.8333, 0.5, 0.2579], ["H", 0.0, 0.8333, 0.2579], ["H", 0.0, 0.3333, 0.2579], ["O", 0.3956, 0.2673, 0.8576], ["Ga", 0.3054, 0.6558, 0.8785], ["Lu", 0.3321, 0.84, 0.9312], ["O", 0.9018, 0.3939, 0.6978], ["Ga", 0.6874, 0.6886, 0.9425], ["O", 0.1829, 0.5251, 0.9061], ["O", 0.5196, 0.5313, 0.9649], ["Ga", 0.5269, 0.6036, 0.825], ["O", 0.6668, 0.8276, 0.6379], ["O", 0.4577, 0.8078, 0.7415], ["O", 0.1645, 0.5164, 0.7279], ["O", 0.6302, 0.4088, 0.6874], ["Ga", 0.554, 0.3315, 0.8344], ["O", 0.1643, 0.8177, 0.9657], ["Lu", 0.9221, 0.1689, 0.8646], ["O", 0.8655, 0.8126, 0.6931], ["O", 0.9206, 0.202, 0.7509], ["Ga", 0.1507, 0.9893, 0.7796], ["Lu", 0.902, 0.9797, 0.7236], ["O", 0.3388, 0.6843, 0.6358], ["O", 0.9647, 0.6784, 0.8555], ["O", 0.8379, 0.1632, 0.9617], ["Ga", 0.3609, 0.319, 0.78], ["Lu", 0.5016, 0.3503, 0.8978], ["O", 0.796, 0.8523, 0.9163], ["O", 0.1125, 0.8261, 0.916], ["Lu", 0.6732, 0.6613, 0.6693], ["Ga", 0.8185, 0.2188, 0.785], ["O", 0.6658, 0.3233, 0.6353], ["O", 0.7344, 0.3851, 0.7466], ["O", 0.1131, 0.0607, 0.7456], ["Ga", 0.1232, 0.8316, 0.8754], ["O", 0.0413, 0.6777, 0.6814], ["O", 0.5781, 0.5765, 0.9103], ["O", 0.5845, 0.1919, 0.8191], ["O", 0.2877, 0.1514, 0.8027], ["Lu", 0.5499, 0.8893, 0.6706], ["O", 0.7961, 0.1117, 0.8169], ["O", 0.2667, 0.408, 0.7657], ["O", 0.3026, 0.314, 0.913], ["O", 0.029, 0.5235, 0.635], ["Ga", 0.2464, 0.1804, 0.7156], ["O", 0.0082, 0.0134, 0.9623], ["O", 0.5939, 0.5687, 0.7376], ["O", 0.8306, 0.6564, 0.6371], ["O", 0.0163, 0.6713, 0.7445], ["O", 0.5511, 0.0768, 0.6995], ["Ga", 0.2099, 0.148, 0.843], ["Ga", 0.5909, 0.4017, 0.7272], ["O", 0.3037, 0.9618, 0.7674], ["Ga", 0.8694, 0.4968, 0.8758], ["O", 0.4288, 0.6245, 0.855], ["O", 0.9743, 0.1526, 0.9113], ["Ga", 0.0884, 0.3837, 0.7582], ["Ga", 0.4625, 0.0622, 0.7903], ["Lu", 0.6333, 0.7773, 0.883], ["O", 0.8919, 0.5241, 0.9153], ["O", 0.6814, 0.4277, 0.8639], ["Lu", 0.3504, 0.5161, 0.9334], ["Lu", 0.8442, 0.4781, 0.6616], ["O", 0.3243, 0.1602, 0.9649], ["Ga", 0.0388, 0.5738, 0.7142], ["Ga", 0.8848, 0.5322, 0.768], ["O", 0.5354, 0.6718, 0.7884], ["Ga", 0.1952, 0.6991, 0.6559], ["O", 0.7892, 0.0495, 0.6922], ["Ga", 0.8836, 0.7388, 0.8258], ["Ga", 0.9924, 0.6731, 0.9421], ["O", 0.6553, 0.3258, 0.9633], ["Ga", 0.938, 0.1145, 0.662], ["Lu", 0.3985, 0.5937, 0.7264], ["O", 0.1592, 0.3258, 0.6369], ["O", 0.5018, 0.0145, 0.6373], ["Lu", 0.3587, 0.9255, 0.723], ["O", 0.9104, 0.3489, 0.8768], ["O", 0.843, 0.1727, 0.6368], ["O", 0.7142, 0.7227, 0.8407], ["O", 0.9913, 0.9998, 0.6367], ["O", 0.6849, 0.8433, 0.9646], ["O", 0.1655, 0.3602, 0.962], ["Ga", 0.6942, 0.6738, 0.7694], ["O", 0.9595, 0.4174, 0.7839], ["O", 0.4796, 0.9176, 0.8114], ["Lu", 0.5977, 0.8862, 0.7761], ["O", 0.0973, 0.2235, 0.8385], ["O", 0.2822, 0.0483, 0.6945], ["O", 0.2831, 0.8116, 0.8733], ["O", 0.8367, 0.6754, 0.9634], ["O", 0.4495, 0.7486, 0.9088], ["O", 0.0024, 0.5167, 0.9638], ["Lu", 0.4913, 0.1785, 0.6658], ["Lu", 0.9852, 0.3684, 0.9264], ["O", 0.524, 0.6971, 0.6898], ["O", 0.4869, 0.9989, 0.9638], ["O", 0.4918, 0.4962, 0.6373], ["O", 0.1698, 0.841, 0.6353], ["O", 0.6354, 0.1086, 0.7652], ["O", 0.7796, 0.8666, 0.7608], ["O", 0.3347, 0.6808, 0.9634], ["O", 0.3377, 0.3628, 0.6958], ["O", 0.8048, 0.6169, 0.7917], ["O", 0.037, 0.8991, 0.8107], ["Ga", 0.4926, 0.1678, 0.9502], ["O", 0.4143, 0.2629, 0.7443], ["Lu", 0.0677, 0.9048, 0.6707], ["Lu", 0.171, 0.0957, 0.9222], ["Ga", 0.8552, 0.0149, 0.9407], ["O", 0.5096, 0.4335, 0.8073], ["O", 0.3219, 0.79, 0.6871], ["O", 0.1411, 0.0122, 0.8734], ["Lu", 0.7561, 0.2063, 0.7202], ["Ga", 0.3212, 0.3537, 0.6561], ["O", 0.4229, 0.1239, 0.9136], ["Ga", 0.619, 0.0408, 0.837], ["O", 0.3334, 0.1908, 0.6371], ["O", 0.0702, 0.1131, 0.6893], ["O", 0.6843, 0.995, 0.869]]}, "structure_after_r2scan": {"lattice_angstrom": [[9.228, 5.328, 0.0], [-9.228, 5.328, 0.0], [0.0, 0.0, 45.646]], "sites_fractional": [["Si", 0.0063, 0.5022, 0.5991], ["Si", 0.1672, 0.8346, 0.5995], ["Si", 0.9965, 0.9981, 0.6005], ["Si", 0.164, 0.3326, 0.6005], ["Si", 0.3354, 0.669, 0.6002], ["Si", 0.3312, 0.1691, 0.6003], ["Si", 0.4983, 0.4983, 0.6005], ["Si", 0.6666, 0.8313, 0.6018], ["Si", 0.5005, 0.0007, 0.6011], ["Si", 0.6648, 0.3286, 0.5992], ["Si", 0.8329, 0.6627, 0.6011], ["Si", 0.8349, 0.1667, 0.6011], ["C", 0.1696, 0.6695, 0.5857], ["C", 0.334, 0.0027, 0.5872], ["C", 0.164, 0.1654, 0.5869], ["C", 0.3326, 0.4997, 0.5871], ["C", 0.5024, 0.8348, 0.5872], ["C", 0.4993, 0.3331, 0.5865], ["C", 0.6666, 0.6649, 0.5876], ["C", 0.8316, 0.9986, 0.5871], ["C", 0.6674, 0.1643, 0.5866], ["C", 0.8343, 0.4978, 0.5869], ["C", 0.9984, 0.832, 0.5872], ["C", 0.9999, 0.3329, 0.5865], ["Si", 0.1673, 0.6672, 0.5448], ["Si", 0.3337, 0.0008, 0.5454], ["Si", 0.166, 0.1663, 0.5453], ["Si", 0.3331, 0.4999, 0.5454], ["Si", 0.5008, 0.8339, 0.5456], ["Si", 0.4996, 0.3332, 0.5451], ["Si", 0.6665, 0.6663, 0.5457], ["Si", 0.8326, 0.9996, 0.5456], ["Si", 0.6669, 0.1657, 0.5453], ["Si", 0.8335, 0.4996, 0.5453], ["Si", 0.9993, 0.8329, 0.5454], ["Si", 0.9999, 0.3329, 0.5452], ["C", 0.1667, 0.5, 0.5315], ["C", 0.3333, 0.8333, 0.5315], ["C", 0.1667, 1.0, 0.5315], ["C", 0.3333, 0.3333, 0.5315], ["C", 0.5, 0.6667, 0.5315], ["C", 0.5, 0.1667, 0.5315], ["C", 0.6667, 0.5, 0.5315], ["C", 0.8333, 0.8333, 0.5315], ["C", 0.6667, 1.0, 0.5315], ["C", 0.8333, 0.3333, 0.5315], ["C", 0.0, 0.6667, 0.5315], ["C", 0.0, 0.1667, 0.5315], ["Si", 0.1667, 0.5, 0.49], ["Si", 0.3333, 0.8333, 0.49], ["Si", 0.1667, 1.0, 0.49], ["Si", 0.3333, 0.3333, 0.49], ["Si", 0.5, 0.6667, 0.49], ["Si", 0.5, 0.1667, 0.49], ["Si", 0.6667, 0.5, 0.49], ["Si", 0.8333, 0.8333, 0.49], ["Si", 0.6667, 1.0, 0.49], ["Si", 0.8333, 0.3333, 0.49], ["Si", 0.0, 0.6667, 0.49], ["Si", 0.0, 0.1667, 0.49], ["C", 0.1667, 0.6667, 0.4762], ["C", 0.3333, 0.0, 0.4762], ["C", 0.1667, 0.1667, 0.4762], ["C", 0.3333, 0.5, 0.4762], ["C", 0.5, 0.8333, 0.4762], ["C", 0.5, 0.3333, 0.4762], ["C", 0.6667, 0.6667, 0.4762], ["C", 0.8333, 0.0, 0.4762], ["C", 0.6667, 0.1667, 0.4762], ["C", 0.8333, 0.5, 0.4762], ["C", 0.0, 0.8333, 0.4762], ["C", 0.0, 0.3333, 0.4762], ["Si", 0.1667, 0.6667, 0.4349], ["Si", 0.3333, 0.0, 0.4349], ["Si", 0.1667, 0.1667, 0.4349], ["Si", 0.3333, 0.5, 0.4349], ["Si", 0.5, 0.8333, 0.4349], ["Si", 0.5, 0.3333, 0.4349], ["Si", 0.6667, 0.6667, 0.4349], ["Si", 0.8333, 0.0, 0.4349], ["Si", 0.6667, 0.1667, 0.4349], ["Si", 0.8333, 0.5, 0.4349], ["Si", 0.0, 0.8333, 0.4349], ["Si", 0.0, 0.3333, 0.4349], ["C", 1.0, 0.5, 0.4212], ["C", 0.1667, 0.8333, 0.4212], ["C", 0.0, 0.0, 0.4212], ["C", 0.1667, 0.3333, 0.4212], ["C", 0.3333, 0.6667, 0.4212], ["C", 0.3333, 0.1667, 0.4212], ["C", 0.5, 0.5, 0.4212], ["C", 0.6667, 0.8333, 0.4212], ["C", 0.5, 1.0, 0.4212], ["C", 0.6667, 0.3333, 0.4212], ["C", 0.8333, 0.6667, 0.4212], ["C", 0.8333, 0.1667, 0.4212], ["Si", 1.0, 0.5, 0.3797], ["Si", 0.1667, 0.8333, 0.3797], ["Si", 0.0, 0.0, 0.3797], ["Si", 0.1667, 0.3333, 0.3797], ["Si", 0.3333, 0.6667, 0.3797], ["Si", 0.3333, 0.1667, 0.3797], ["Si", 0.5, 0.5, 0.3797], ["Si", 0.6667, 0.8333, 0.3797], ["Si", 0.5, 1.0, 0.3797], ["Si", 0.6667, 0.3333, 0.3797], ["Si", 0.8333, 0.6667, 0.3797], ["Si", 0.8333, 0.1667, 0.3797], ["C", 0.1667, 0.6667, 0.3659], ["C", 0.3333, 0.0, 0.3659], ["C", 0.1667, 0.1667, 0.3659], ["C", 0.3333, 0.5, 0.3659], ["C", 0.5, 0.8333, 0.3659], ["C", 0.5, 0.3333, 0.3659], ["C", 0.6667, 0.6667, 0.3659], ["C", 0.8333, 0.0, 0.3659], ["C", 0.6667, 0.1667, 0.3659], ["C", 0.8333, 0.5, 0.3659], ["C", 0.0, 0.8333, 0.3659], ["C", 0.0, 0.3333, 0.3659], ["H", 0.1667, 0.6667, 0.3425], ["H", 0.3333, 0.0, 0.3425], ["H", 0.1667, 0.1667, 0.3425], ["H", 0.3333, 0.5, 0.3425], ["H", 0.5, 0.8333, 0.3425], ["H", 0.5, 0.3333, 0.3425], ["H", 0.6667, 0.6667, 0.3425], ["H", 0.8333, 0.0, 0.3425], ["H", 0.6667, 0.1667, 0.3425], ["H", 0.8333, 0.5, 0.3425], ["H", 0.0, 0.8333, 0.3425], ["H", 0.0, 0.3333, 0.3425], ["Si", 0.0006, 0.5016, 0.9999], ["Si", 0.1668, 0.8296, 0.001], ["Si", 0.0015, 0.0013, 0.9992], ["Si", 0.1649, 0.3373, 0.9978], ["Si", 0.3319, 0.667, 0.9989], ["Si", 0.328, 0.1649, 0.0009], ["Si", 0.5017, 0.5035, 0.0008], ["Si", 0.6685, 0.8344, 0.0009], ["Si", 0.4977, 0.996, 0.0008], ["Si", 0.6645, 0.3327, 0.9994], ["Si", 0.8336, 0.6674, 0.0008], ["Si", 0.8325, 0.1652, 0.9984], ["C", 0.1666, 0.6647, 0.0146], ["C", 0.3323, 0.999, 0.0142], ["C", 0.1644, 0.1691, 0.013], ["C", 0.3326, 0.5006, 0.0131], ["C", 0.5001, 0.8321, 0.0135], ["C", 0.4982, 0.3333, 0.0134], ["C", 0.6687, 0.6683, 0.0144], ["C", 0.8348, 0.0014, 0.0135], ["C", 0.666, 0.1656, 0.0128], ["C", 0.8318, 0.4995, 0.0132], ["C", 0.0008, 0.8343, 0.0134], ["C", 0.9974, 0.3329, 0.0127], ["Si", 0.1668, 0.6658, 0.0553], ["Si", 0.3331, 0.9996, 0.0553], ["Si", 0.1661, 0.1674, 0.0547], ["Si", 0.3326, 0.4998, 0.0546], ["Si", 0.4997, 0.8328, 0.055], ["Si", 0.4995, 0.3332, 0.0549], ["Si", 0.6672, 0.667, 0.0555], ["Si", 0.8339, 0.0006, 0.0549], ["Si", 0.6669, 0.1665, 0.0547], ["Si", 0.8328, 0.4996, 0.0549], ["Si", 0.0, 0.8336, 0.055], ["Si", 0.9995, 0.3331, 0.0545], ["C", 0.1667, 0.5, 0.0688], ["C", 0.3333, 0.8333, 0.0688], ["C", 0.1667, 1.0, 0.0688], ["C", 0.3333, 0.3333, 0.0688], ["C", 0.5, 0.6667, 0.0688], ["C", 0.5, 0.1667, 0.0688], ["C", 0.6667, 0.5, 0.0688], ["C", 0.8333, 0.8333, 0.0688], ["C", 0.6667, 1.0, 0.0688], ["C", 0.8333, 0.3333, 0.0688], ["C", 0.0, 0.6667, 0.0688], ["C", 0.0, 0.1667, 0.0688], ["Si", 0.1667, 0.5, 0.1103], ["Si", 0.3333, 0.8333, 0.1103], ["Si", 0.1667, 1.0, 0.1103], ["Si", 0.3333, 0.3333, 0.1103], ["Si", 0.5, 0.6667, 0.1103], ["Si", 0.5, 0.1667, 0.1103], ["Si", 0.6667, 0.5, 0.1103], ["Si", 0.8333, 0.8333, 0.1103], ["Si", 0.6667, 1.0, 0.1103], ["Si", 0.8333, 0.3333, 0.1103], ["Si", 0.0, 0.6667, 0.1103], ["Si", 0.0, 0.1667, 0.1103], ["C", 0.1667, 0.6667, 0.1241], ["C", 0.3333, 0.0, 0.1241], ["C", 0.1667, 0.1667, 0.1241], ["C", 0.3333, 0.5, 0.1241], ["C", 0.5, 0.8333, 0.1241], ["C", 0.5, 0.3333, 0.1241], ["C", 0.6667, 0.6667, 0.1241], ["C", 0.8333, 0.0, 0.1241], ["C", 0.6667, 0.1667, 0.1241], ["C", 0.8333, 0.5, 0.1241], ["C", 0.0, 0.8333, 0.1241], ["C", 0.0, 0.3333, 0.1241], ["Si", 0.1667, 0.6667, 0.1655], ["Si", 0.3333, 0.0, 0.1655], ["Si", 0.1667, 0.1667, 0.1655], ["Si", 0.3333, 0.5, 0.1655], ["Si", 0.5, 0.8333, 0.1655], ["Si", 0.5, 0.3333, 0.1655], ["Si", 0.6667, 0.6667, 0.1655], ["Si", 0.8333, 0.0, 0.1655], ["Si", 0.6667, 0.1667, 0.1655], ["Si", 0.8333, 0.5, 0.1655], ["Si", 0.0, 0.8333, 0.1655], ["Si", 0.0, 0.3333, 0.1655], ["C", 1.0, 0.5, 0.1792], ["C", 0.1667, 0.8333, 0.1792], ["C", 0.0, 0.0, 0.1792], ["C", 0.1667, 0.3333, 0.1792], ["C", 0.3333, 0.6667, 0.1792], ["C", 0.3333, 0.1667, 0.1792], ["C", 0.5, 0.5, 0.1792], ["C", 0.6667, 0.8333, 0.1792], ["C", 0.5, 1.0, 0.1792], ["C", 0.6667, 0.3333, 0.1792], ["C", 0.8333, 0.6667, 0.1792], ["C", 0.8333, 0.1667, 0.1792], ["Si", 1.0, 0.5, 0.2206], ["Si", 0.1667, 0.8333, 0.2206], ["Si", 0.0, 0.0, 0.2206], ["Si", 0.1667, 0.3333, 0.2206], ["Si", 0.3333, 0.6667, 0.2206], ["Si", 0.3333, 0.1667, 0.2206], ["Si", 0.5, 0.5, 0.2206], ["Si", 0.6667, 0.8333, 0.2206], ["Si", 0.5, 1.0, 0.2206], ["Si", 0.6667, 0.3333, 0.2206], ["Si", 0.8333, 0.6667, 0.2206], ["Si", 0.8333, 0.1667, 0.2206], ["C", 0.1667, 0.6667, 0.2345], ["C", 0.3333, 0.0, 0.2345], ["C", 0.1667, 0.1667, 0.2345], ["C", 0.3333, 0.5, 0.2345], ["C", 0.5, 0.8333, 0.2345], ["C", 0.5, 0.3333, 0.2345], ["C", 0.6667, 0.6667, 0.2345], ["C", 0.8333, 0.0, 0.2345], ["C", 0.6667, 0.1667, 0.2345], ["C", 0.8333, 0.5, 0.2345], ["C", 0.0, 0.8333, 0.2345], ["C", 0.0, 0.3333, 0.2345], ["H", 0.1667, 0.6667, 0.2579], ["H", 0.3333, 0.0, 0.2579], ["H", 0.1667, 0.1667, 0.2579], ["H", 0.3333, 0.5, 0.2579], ["H", 0.5, 0.8333, 0.2579], ["H", 0.5, 0.3333, 0.2579], ["H", 0.6667, 0.6667, 0.2579], ["H", 0.8333, 0.0, 0.2579], ["H", 0.6667, 0.1667, 0.2579], ["H", 0.8333, 0.5, 0.2579], ["H", 0.0, 0.8333, 0.2579], ["H", 0.0, 0.3333, 0.2579], ["O", 0.391, 0.252, 0.8578], ["Ga", 0.2986, 0.6385, 0.8791], ["Lu", 0.3322, 0.8356, 0.931], ["O", 0.8906, 0.3766, 0.6977], ["Ga", 0.6839, 0.678, 0.9429], ["O", 0.1768, 0.5046, 0.9061], ["O", 0.5179, 0.5271, 0.9652], ["Ga", 0.5164, 0.5805, 0.8255], ["O", 0.6636, 0.8215, 0.6379], ["O", 0.4404, 0.7838, 0.7408], ["O", 0.1534, 0.4944, 0.7265], ["O", 0.623, 0.395, 0.6871], ["Ga", 0.5481, 0.3126, 0.8344], ["O", 0.1642, 0.8127, 0.9655], ["Lu", 0.9175, 0.1557, 0.866], ["O", 0.857, 0.7984, 0.6931], ["O", 0.9128, 0.179, 0.7501], ["Ga", 0.1422, 0.9722, 0.7798], ["Lu", 0.8928, 0.9629, 0.7241], ["O", 0.3369, 0.6817, 0.6359], ["O", 0.9603, 0.6623, 0.8556], ["O", 0.8353, 0.1567, 0.9619], ["Ga", 0.3519, 0.3009, 0.7795], ["Lu", 0.4978, 0.3335, 0.8981], ["O", 0.7911, 0.8403, 0.9165], ["O", 0.1057, 0.8229, 0.9162], ["Lu", 0.6679, 0.6519, 0.6683], ["Ga", 0.8164, 0.1947, 0.7851], ["O", 0.6593, 0.3162, 0.6349], ["O", 0.7225, 0.3641, 0.7463], ["O", 0.1048, 0.0374, 0.7447], ["Ga", 0.1159, 0.8199, 0.8757], ["O", 0.0307, 0.6638, 0.6815], ["O", 0.5766, 0.5615, 0.9107], ["O", 0.5675, 0.1638, 0.8205], ["O", 0.2676, 0.1363, 0.8027], ["Lu", 0.5352, 0.8713, 0.6701], ["O", 0.7965, 0.1029, 0.8188], ["O", 0.2576, 0.3876, 0.7641], ["O", 0.3015, 0.2999, 0.9137], ["O", 0.025, 0.5156, 0.6349], ["Ga", 0.2365, 0.1652, 0.7149], ["O", 0.0037, 0.0056, 0.9628], ["O", 0.5821, 0.5491, 0.738], ["O", 0.8302, 0.6504, 0.6373], ["O", 0.008, 0.65, 0.7445], ["O", 0.5395, 0.059, 0.6998], ["Ga", 0.2047, 0.1415, 0.8434], ["Ga", 0.5814, 0.3844, 0.7268], ["O", 0.2989, 0.9468, 0.7684], ["Ga", 0.864, 0.482, 0.8764], ["O", 0.4218, 0.6075, 0.8553], ["O", 0.9719, 0.1393, 0.9125], ["Ga", 0.0798, 0.3641, 0.7569], ["Ga", 0.4593, 0.038, 0.7907], ["Lu", 0.6283, 0.7587, 0.883], ["O", 0.894, 0.5187, 0.9155], ["O", 0.6771, 0.4119, 0.8634], ["Lu", 0.3471, 0.5039, 0.9338], ["Lu", 0.8375, 0.4644, 0.6614], ["O", 0.3227, 0.1534, 0.9649], ["Ga", 0.0308, 0.5568, 0.7136], ["Ga", 0.8751, 0.5092, 0.7676], ["O", 0.5272, 0.6499, 0.7889], ["Ga", 0.1856, 0.686, 0.6555], ["O", 0.7779, 0.0313, 0.692], ["Ga", 0.8745, 0.7157, 0.8257], ["Ga", 0.9912, 0.6679, 0.9425], ["O", 0.6515, 0.3207, 0.9633], ["Ga", 0.9264, 0.0999, 0.6622], ["Lu", 0.3865, 0.5706, 0.725], ["O", 0.1608, 0.3269, 0.6367], ["O", 0.499, 0.007, 0.6372], ["Lu", 0.3454, 0.9081, 0.723], ["O", 0.8968, 0.3291, 0.8792], ["O", 0.8431, 0.1707, 0.637], ["O", 0.7052, 0.7002, 0.8407], ["O", 0.9869, 0.9928, 0.6367], ["O", 0.6841, 0.837, 0.9648], ["O", 0.1629, 0.3529, 0.9622], ["Ga", 0.685, 0.651, 0.7699], ["O", 0.9512, 0.3948, 0.7827], ["O", 0.4778, 0.8946, 0.8116], ["Lu", 0.5824, 0.8579, 0.7748], ["O", 0.0976, 0.2241, 0.8404], ["O", 0.2719, 0.0328, 0.6937], ["O", 0.2733, 0.7942, 0.8756], ["O", 0.8352, 0.6696, 0.9637], ["O", 0.4448, 0.7331, 0.9088], ["O", 0.0002, 0.511, 0.964], ["Lu", 0.4855, 0.167, 0.6656], ["Lu", 0.9804, 0.3576, 0.928], ["O", 0.5159, 0.6814, 0.6892], ["O", 0.4866, 0.9922, 0.9642], ["O", 0.4894, 0.4905, 0.637], ["O", 0.1667, 0.8334, 0.6356], ["O", 0.6317, 0.0875, 0.7658], ["O", 0.768, 0.8441, 0.7606], ["O", 0.333, 0.6742, 0.9632], ["O", 0.3297, 0.3498, 0.6953], ["O", 0.7945, 0.5914, 0.7918], ["O", 0.0216, 0.875, 0.8093], ["Ga", 0.4907, 0.1591, 0.9508], ["O", 0.4037, 0.2447, 0.7436], ["Lu", 0.0579, 0.8906, 0.6702], ["Lu", 0.1589, 0.0829, 0.923], ["Ga", 0.8469, 0.0018, 0.9416], ["O", 0.5001, 0.4111, 0.8071], ["O", 0.3086, 0.7704, 0.6874], ["O", 0.1304, 0.9992, 0.8725], ["Lu", 0.7459, 0.1878, 0.7202], ["Ga", 0.3188, 0.3463, 0.6555], ["O", 0.4261, 0.1096, 0.9139], ["Ga", 0.6155, 0.0208, 0.8374], ["O", 0.3307, 0.1843, 0.637], ["O", 0.0597, 0.1004, 0.6897], ["O", 0.6799, 0.9766, 0.8696]]}, "definitions": "The barrier for holes is the channel's valence edge less the insulator's, and that for electrons is the insulator's conduction edge less the channel's. By our own rule, the glass's valence edge passes over one filled level for every 20 anions, which in oxides usually puts it 0.2 to 0.7 eV under the highest, and with nitrogen can put it further. Its conduction edge passes over up to as many empty levels that are spread over fewer than ten atoms.", "run_times": ["r²SCAN and HSE06 on the channel's crystal (8 atoms): 8 s on 16 vCPUs (Intel Xeon).", "melt, quench and vibrations of the glass with PET-MAD, 6 runs (115 atoms): 1,586 to 1,708 s each on 4 vCPUs (AMD EPYC, Intel Xeon).", "r²SCAN relaxation of the glass in the DFT code, 6 runs (115 atoms): 341 to 1,049 s each on 16 vCPUs (Intel Xeon).", "levels of the glass in the DFT code, once with HSE06 and twice with dielectric-dependent PBE0, 6 runs (115 atoms): 651 to 1,281 s each on 16 vCPUs (Intel Xeon).", "melt and quench of the insulator on the channel with PET-MAD, 10 runs (285 atoms): 728 to 1,676 s each on 16 vCPUs (AMD EPYC, Intel Xeon).", "r²SCAN relaxation of the stack in the DFT code, 10 runs (381 atoms): 230 to 863 s each on 16 vCPUs (Intel Xeon)."]}